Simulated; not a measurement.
{"formula": "Y2NiIrIn4", "space_group": "Amm2", "property": "Bader charges", "method": {"name": "r²SCAN, with Bader's analysis of the density", "program": "our DFT code", "known_error": "In our tests on over 100 crystals, our DFT code's and VASP's mean charges of an element differed by 0.01 e in the median, and by about 0.3 e at most, in perchlorates, where our DFT code's match a calculation with all the electrons."}, "notes": ["Sites are numbered by element in the order of the structure's list, and are given only where an element's atoms differ by 0.05 e or more.", "A Bader charge is not an oxidation state: in a salt it's usually smaller, and in an alloy it also counts how the atoms share the space.", "Our own script averages the atoms' charges, and gives any maximum of the density on a bond between two like atoms of a non-metal or metalloid to those atoms.", "Electrons between the atoms, as in an electride, count as an atom's unless the density has a maximum there.", "The values leave out spin–orbit coupling."], "values": {"mean_charges_e": {"Y": 1.66, "Ni": -0.94, "Ir": -1.75, "In": -0.16}, "charges_of_unlike_sites_e": {"Y1": 1.62, "Y2": 1.71, "In1": -0.23, "In2": -0.09}, "mean_basin_volumes_Å3": {"Y": 16.6, "Ni": 18.3, "Ir": 26.4, "In": 23.0}}, "structure": {"cell": {"a": 7.568, "b": 4.323, "c": 10.373}, "sites": [["Y", "2a", 0, 0, 0], ["Y", "2b", 0.5, 0, 0.1394], ["Ni", "2a", 0, 0, 0.2821], ["Ir", "2b", 0.5, 0, 0.852], ["In", "4c", 0.1931, 0, 0.7104], ["In", "4c", 0.2932, 0, 0.4235]], "relaxed_in": "r²SCAN", "starting_structure": "a calculated one from the Open Quantum Materials Database"}, "ground_state": {"method": "r²SCAN", "program": "our DFT code", "energy_above_hull_meV_per_atom": 8, "magnetic_order": "none"}, "run_times": {"this_property": ["Our DFT code, r²SCAN single point with Bader charges (8 atoms, 540 k-points): 48 s on 4 vCPUs (AMD EPYC)."]}}